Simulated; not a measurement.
{"formula": "In3Sn4Te8", "space_group": "C2/m", "property": "electric field gradients and quadrupole couplings", "method": {"name": "r²SCAN+rVV10", "program": "dft", "known_error": "In our tests on 74 crystals, 83 quadrupole couplings of various elements lay typically 10% from the measured ones, and within 25% four times in five, though small ones can be far off."}, "notes": ["The gradients are for atoms at rest. Vzz is the tensor's principal value of largest size. A coupling is the size of eQVzz/h, for the isotope's tabulated quadrupole moment Q (Stone, IAEA, INDC(NDS)-0833, 2021). A site's number counts its element's sites in the structure's order.", "Spin–orbit coupling is left out, which can move the gradients at and beside In, Sn and Te. In our tests it moved some heavy elements' by next to nothing, and Bi's in Bi₂Se₃ by over half."], "caution": "Some of these results are doubtful; see the notes after them.", "structure": {"cell": {"a": 12.295, "b": 12.337, "c": 8.703, "beta": 134.82}, "sites": [["In", "2a", 0, 0, 0], ["In", "4f", 0.25, 0.25, 0.5], ["Sn", "2b", 0, 0.5, 0], ["Sn", "2c", 0, 0, 0.5], ["Sn", "4e", 0.25, 0.25, 0], ["Te", "4g", 0, 0.2485, 0], ["Te", "4h", 0, 0.2535, 0.5], ["Te", "4i", 0.2512, 0, 0.0066], ["Te", "4i", 0.2517, 0, 0.4956]], "relaxed_in": "r²SCAN+rVV10", "starting_structure": "a calculated one from the Alexandria database"}, "values": {"sites": {"In1": {"Vzz_1e21_V_per_m2": 2.1, "asymmetry": 0.37, "Vzz_axis": "along b (towards a neighbouring Te)", "isotope": "115In", "quadrupole_coupling_size_MHz": 39.1, "highest_NQR_line_MHz": 6.44}, "In2": {"Vzz_1e21_V_per_m2": -1.86, "asymmetry": 0.88, "Vzz_axis": "at 40° to its shortest bond (to Te)", "isotope": "115In", "quadrupole_coupling_size_MHz": 34.8, "highest_NQR_line_MHz": 5.42}, "Sn1": {"Vzz_1e21_V_per_m2": -2.5, "asymmetry": 0.7}, "Sn2": {"Vzz_1e21_V_per_m2": null}, "Sn3": {"Vzz_1e21_V_per_m2": -1.66, "asymmetry": 0.88}, "Te1": {"Vzz_1e21_V_per_m2": null}, "Te2": {"Vzz_1e21_V_per_m2": -18.5, "asymmetry": 0.44}, "Te3": {"Vzz_1e21_V_per_m2": -15.5, "asymmetry": 0.25}, "Te4": {"Vzz_1e21_V_per_m2": -19.1, "asymmetry": 0.13}}}, "ground_state": {"method": "r²SCAN+rVV10", "program": "dft", "energy_above_hull_meV_per_atom": 45, "magnetic_order": "none"}, "notes_on_the_results": {"notes": ["In 10²¹ V/m², Vzz comes out as −0.33 (asymmetry 0.04) at Sn2 and −1.39 (asymmetry 0.82) at Te1. That isn't given as a value, since it changes much with the k-points.", "At In1, a coarser mesh of k-points changes the gradient by 15%.", "At In2, a coarser mesh of k-points changes the gradient by 5%.", "By Löwdin's projections, In1's p orbital along the axis of Vzz holds 0.53 electrons, and the two across it 0.56 each on average; In2's p orbital along the axis of Vzz holds 0.56 electrons, and the two across it 0.54 each on average. These counts move charge from anions to cations, so they compare only between sites with like neighbours, and to about 0.03 electron. In our tests an imbalance of under 0.2 electron followed the gradient poorly.", "At Sn1, Sn3, Te2, Te3 and Te4, a coarser mesh of k-points may change the gradient by up to a quarter, or by 0.04 × 10²¹ V/m² where it is small.", "Where the asymmetry is near 1, Vzz's sign and axis say little."]}, "run_times": {"this_property": ["r²SCAN+rVV10 single point with electric field gradients, 2 runs (15 atoms): 29 s (432 k-points) and 43 s (192 k-points) on 16 vCPUs.", "r²SCAN+rVV10 single point (15 atoms, 192 k-points): 28 s on 16 vCPUs (AMD EPYC).", "Together these used 27 vCPU-minutes."]}}